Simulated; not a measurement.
{"series": "Ga through openings in monolayer 1H-TaS₂", "what_changes": "the opening", "about": "These values are gathered from the members' own records, and the series may have further members that aren't given here. A pair of members is compared in the methods that have both. The methods disagree on it if two put it in opposite orders, each by more than any stated margin, and it's otherwise too close to tell if one is within that margin. Signs are counted likewise. A percentage is null where the mean size is within the margin. Agreement between methods doesn't show that they're right.", "quantities": [{"quantity": "the barrier for one neutral atom to pass through, from where it lands on the upper face (0 where it falls into the opening; a low one can hide a deep trap, as it leaves out the energy to get away), in eV", "methods_and_checks": ["Plane-wave PAW DFT in our DFT code, on a neutral, free-standing sheet. r²SCAN+rVV10 (in TaS₂ and NbS₂, rev-vdW-DF2) relaxed the minima and paths, which the learned potential PET-MAD-S 1.6 proposed, and the other functionals are single points at its structures. The barriers are unchecked, as we found no measured one for a metal's passage through a known opening. Against related measurements, mostly on supported sheets or bulk crystals, r²SCAN+rVV10 missed two of our marks. Taking a top under the free atom's energy plus 0.3 eV as passable, it gave 4 of 5 reported outcomes (3 of them inferred with DFT's help), but not the only one that was blocked, Au at bilayer silica. For K on graphene it gave a binding 46% (0.46 eV) stronger, and a height just over 7% lower, than those on graphite, against marks of 25% and 7%. It met our marks on 6 bond lengths in graphene's holes (1.2% off on average; 4 are EXAFS fits of N-doped carbon powders) and on adatoms' sites and magnetism (5 of 6 right, but not Co's site). The search can miss a lower path or minimum. A second one, with other random starts and twice the effort, moved 5 of 58 random cases' barriers by over 0.1 eV: one down by 0.4 eV (53%), and four up by 8 to 14%. Another learned potential led DFT to a barrier over 0.1 eV lower in 2 of 27 (by 4 to 5%), and to such a deeper minimum in 1 of 28 (by 7% of its binding). Cells about twice as large moved 10 barriers by 0.05 eV on average (1.5% of their mean, but 45% of the smallest), and their binding energies by up to 7%, though the cases that depend most on the k-mesh weren't among them. In 4 cases VASP, on the same structures, differed by up to 0.02 eV in the barrier (at most 8%) and up to 0.13 eV in the binding energy (29% of that one)."], "members": [{"member": "O in place of one S of the upper face", "rev-vdW-DF2": 4.42, "r²SCAN+rVV10": 4.46, "RPBE": 4.28}, {"member": "no defect", "rev-vdW-DF2": 4.68, "r²SCAN+rVV10": 4.78, "RPBE": 4.74}, {"member": "one S vacancy in the upper face", "rev-vdW-DF2": 3.35, "r²SCAN+rVV10": 3.3, "RPBE": 3.54}, {"member": "one Ta vacancy", "note": "From above the atom can stop at a height of 2.8 Å, but a way that never rises more than 0.1 eV above that leads on to a minimum that is 2.09 eV lower, in rev-vdW-DF2 on the coarser k-mesh. So that minimum is taken as the landing. In rev-vdW-DF2 the opening holds the atom 1.9 eV more tightly than the perfect sheet does, so getting away costs more than passing.", "rev-vdW-DF2": 0.34, "RPBE": 0.36}, {"member": "two S vacancies, one in each face and as close as they can be", "rev-vdW-DF2": 1.21, "r²SCAN+rVV10": 0.9, "RPBE": 1.55}]}, {"quantity": "the atom's binding energy in the deepest minimum that was found at the opening with the sheet's atoms in their places, from the free atom (positive where it binds), in eV", "methods_and_checks": ["Plane-wave PAW DFT in our DFT code, on a neutral, free-standing sheet. r²SCAN+rVV10 (in TaS₂ and NbS₂, rev-vdW-DF2) relaxed the minima and paths, which the learned potential PET-MAD-S 1.6 proposed, and the other functionals are single points at its structures. The barriers are unchecked, as we found no measured one for a metal's passage through a known opening. Against related measurements, mostly on supported sheets or bulk crystals, r²SCAN+rVV10 missed two of our marks. Taking a top under the free atom's energy plus 0.3 eV as passable, it gave 4 of 5 reported outcomes (3 of them inferred with DFT's help), but not the only one that was blocked, Au at bilayer silica. For K on graphene it gave a binding 46% (0.46 eV) stronger, and a height just over 7% lower, than those on graphite, against marks of 25% and 7%. It met our marks on 6 bond lengths in graphene's holes (1.2% off on average; 4 are EXAFS fits of N-doped carbon powders) and on adatoms' sites and magnetism (5 of 6 right, but not Co's site). The search can miss a lower path or minimum. A second one, with other random starts and twice the effort, moved 5 of 58 random cases' barriers by over 0.1 eV: one down by 0.4 eV (53%), and four up by 8 to 14%. Another learned potential led DFT to a barrier over 0.1 eV lower in 2 of 27 (by 4 to 5%), and to such a deeper minimum in 1 of 28 (by 7% of its binding). Cells about twice as large moved 10 barriers by 0.05 eV on average (1.5% of their mean, but 45% of the smallest), and their binding energies by up to 7%, though the cases that depend most on the k-mesh weren't among them. In 4 cases VASP, on the same structures, differed by up to 0.02 eV in the barrier (at most 8%) and up to 0.13 eV in the binding energy (29% of that one)."], "members": [{"member": "O in place of one S of the upper face", "rev-vdW-DF2": 3.28, "r²SCAN+rVV10": 3.28, "RPBE": 2.66}, {"member": "no defect", "rev-vdW-DF2": 3.24, "r²SCAN+rVV10": 3.06, "RPBE": 2.68}, {"member": "one S vacancy in the upper face", "note": "In rev-vdW-DF2 a minimum away from the opening lies 0.19 eV deeper.", "rev-vdW-DF2": 2.78, "r²SCAN+rVV10": 2.8, "RPBE": 2.27}, {"member": "one Ta vacancy", "rev-vdW-DF2": 5.14, "r²SCAN+rVV10": 5.77, "RPBE": 4.7}, {"member": "two S vacancies, one in each face and as close as they can be", "rev-vdW-DF2": 2.92, "r²SCAN+rVV10": 3.04, "RPBE": 2.31}], "agreement": {"margin": 0.1, "all methods": {"on_each_member's_sign": {"agree": 5, "disagree": 0}, "on_each_pair's_order": {"agree": 7, "disagree": 0, "too_close_to_tell": 3}}, "r²SCAN+rVV10 against rev-vdW-DF2": {"on_each_member's_sign": {"agree": 5, "disagree": 0}, "on_each_pair's_order": {"agree": 8, "disagree": 0, "too_close_to_tell": 2}, "mean_difference": 0.118, "mean_absolute_difference_as_percent_of_the_mean_size": 5.5, "mean_absolute_difference_in_changes_between_members_as_percent_of_their_mean_size": 34.3}, "RPBE against rev-vdW-DF2": {"on_each_member's_sign": {"agree": 5, "disagree": 0}, "on_each_pair's_order": {"agree": 8, "disagree": 0, "too_close_to_tell": 2}, "mean_difference": -0.548, "mean_absolute_difference_as_percent_of_the_mean_size": 15.8, "mean_absolute_difference_in_changes_between_members_as_percent_of_their_mean_size": 9.1}}}]}